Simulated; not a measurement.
{"formula": "Sc3Zr3NiTe2", "space_group": "P-62m", "property": "electric field gradients and quadrupole couplings", "method": {"name": "r²SCAN", "program": "our DFT code", "known_error": "In our tests on 74 crystals, none a known magnet or with a U, 83 quadrupole couplings lay typically 10% from the measured ones, but small ones can be far off, and in four salts with nearly degenerate d orbitals Fe's Mössbauer splittings were mostly 1.6 to 3 times too large."}, "notes": ["The gradients are for atoms at rest. Vzz is the tensor's principal value of largest size. A coupling is the size of eQVzz/h, for the isotope's tabulated quadrupole moment Q (Stone, IAEA, INDC(NDS)-0833, 2021).", "Spin–orbit coupling is left out, which can move the gradients at and beside Te. In our tests it moved some heavy elements' by next to nothing, and Bi's in Bi₂Se₃ by over half.", "The gradient at Ni is less sure than the known error says. In our repeats of gradients over 0.3 × 10²¹ V/m² that passed our other checks, our DFT code's and VASP's sizes differed by over a quarter at 17 of 48 sites of Ni and 12 of 44 of Ir, against 4% of all others.", "The gradients are those of the magnetic state, whose order, uneven filling of the orbitals or slight distortion can give a site a gradient or an asymmetry that the structure's symmetry forbids. Where it makes a site's atoms differ, the largest is given. An NQR line leaves out the hyperfine field of that order, which would split it."], "caution": "Some of these results are doubtful; see the notes after them.", "values": {"sites": {"Sc": {"Vzz_1e21_V_per_m2": -2.62, "asymmetry": 0.02, "Vzz_axis": "along c", "isotope": "45Sc", "quadrupole_coupling_size_MHz": 14.0, "highest_NQR_line_MHz": 2.99}, "Zr": {"Vzz_1e21_V_per_m2": -5.18, "asymmetry": 0.91, "isotope": "91Zr", "quadrupole_coupling_size_MHz": 22.1, "highest_NQR_line_MHz": 5.92}, "Ni": {"Vzz_1e21_V_per_m2": 8.9, "asymmetry": 0.02, "isotope": "61Ni", "quadrupole_coupling_size_MHz": 34.9, "highest_NQR_line_MHz": 17.4}, "Te": {"Vzz_1e21_V_per_m2": -9.48, "asymmetry": 0.01}}}, "structure": {"cell": {"a": 7.77, "c": 3.631}, "sites": [["Sc", "3f", 0.2384, 0, 0], ["Zr", "3g", 0.5966, 0, 0.5], ["Ni", "1b", 0, 0, 0.5], ["Te", "2c", "1/3", "2/3", 0]], "relaxed_in": "r²SCAN", "starting_structure": "a calculated one from the Open Quantum Materials Database"}, "ground_state": {"method": "r²SCAN", "program": "our DFT code", "energy_above_hull_meV_per_atom": 52, "magnetic_order": "antiferromagnetic", "kind_of_order_is_decided_in_this_method": false}, "notes_on_the_results": {"notes": ["At Zr, Ni and Te, a coarser mesh of k-points may change the gradient by up to a quarter, or by 0.04 × 10²¹ V/m² where it is small.", "Where the asymmetry is near 1, Vzz's sign and axis say little.", "The remaining notes are on the crystal's structure and ground state.", "Another structure of this formula, one from OQMD in space group P-62m too but with its atoms arranged differently, lies 42 meV per atom below the crystal.", "The magnetic order is undecided, since the lowest states are too close to rank with confidence. Only some starts reach its moments, and DFT often gives such a metal moments that the real one lacks, so this one's may not be real."]}, "run_times": {"this_property": ["Our DFT code, r²SCAN single point with electric field gradients, 2 runs (18 atoms, spin-polarised): 69 s (245 k-points) and 3.2 min (576 k-points) on 16 vCPUs (AMD EPYC)."]}}